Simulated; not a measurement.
{"formula": "NaCa2YCl8", "space_group": "P2/m", "property": "effective masses", "method": {"name": "r²SCAN+rVV10 without spin–orbit coupling or phonons, as the bare bands' conductivity masses, averaged over each edge's carriers at 300 K", "program": "The DFT code and BoltzTraP2 26.3.1"}, "notes": ["A carrier's mass is the harmonic mean over directions.", "The distance to the next band is the least at one k-point, among the states within 0.1 eV of the edge.", "Coordinates of k are in the reciprocal axes of the conventional cell.", "The remaining notes are on the crystal's structure and ground state.", "The gap of a halide in r²SCAN+rVV10 is typically 25 to 35% too narrow, by our tests."], "caution": "Some of these results are doubtful; see the notes after them.", "values": {"electron_mass_mₑ": 3.3, "electron_masses_by_direction_mₑ": {"at 18° from [10−1]": 2.1, "along b": 3.7, "at 21° from [101]": 5.5}, "electron_density_of_states_mass_mₑ": 4.5, "effective_density_of_conduction_states_at_300_K_per_cm3": 2.4e+20, "conduction_bottom_at": "Γ", "distance_to_the_next_conduction_band_eV": 0.0, "hole_mass_mₑ": 8.9, "hole_masses_by_direction_mₑ": {"at 7° from [10−1]": 4.4, "at 4° from [101]": 11, "along b": 41}, "hole_density_of_states_mass_mₑ": 8.5, "effective_density_of_valence_states_at_300_K_per_cm3": 6.2e+20, "valence_top_at": "zone-boundary point k = (0.5, 0, 0)", "distance_to_the_next_valence_band_eV": 0.07}, "structure": {"cell": {"a": 6.128, "b": 8.213, "c": 6.448, "beta": 90.36}, "sites": [["Na", "1a", 0, 0, 0], ["Ca", "2l", 0.5, 0.2414, 0.5], ["Y", "1b", 0, 0.5, 0], ["Cl", "2m", 0.2631, 0, 0.3376], ["Cl", "2n", 0.2579, 0.5, 0.3367], ["Cl", "4o", 0.2366, 0.2653, 0.8406]], "relaxed_in": "r²SCAN+rVV10", "starting_structure": "a calculated one from the Alexandria database"}, "ground_state": {"method": "r²SCAN+rVV10", "program": "dft", "energy_above_hull_meV_per_atom": 17, "magnetic_order": "none"}, "notes_on_the_results": {"on_the_method": {"known_error": "We have no test on bands as narrow as its electrons' and holes', whose masses depend strongly on the functional, and whose real carriers often hop as small polarons."}}, "run_times": {"this_property": ["r²SCAN+rVV10 single point with band energies, 5 runs (12 atoms, 36 k-points): from 4 s (bands at 53 k-points) to 22 s (bands at 320 k-points) on 16 vCPUs, summing to 53 s.", "BoltzTraP2, band interpolation and Boltzmann transport (12 atoms, 8 bands, 565 irreducible k-points): 5 s on 4 vCPUs (AMD EPYC).", "Together these used 14 vCPU-minutes."]}}